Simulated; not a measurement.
{"material": "amorphous SiO₂/largely crystalline HfO₂ with an oxide layer of 50% Gd and 50% Ho", "family": "dipole layers between amorphous silica and largely crystalline hafnia", "design": {"dopant": "Ho", "codopant": "Gd", "share": 50}, "added_cations_1e14_per_cm2": {"Gd": 3.63, "Ho": 3.63}, "method": "Learned potentials made this structure. NEP89 quenched the two films, and PET-MAD relaxed them, and then, with every mass set to 25 u, melted the middle of the stack at 5000 K, held it at 3200 K for 4.5 ps, cooled it to 1400 K in 9 ps and then to 100 K, and relaxed it. r²SCAN in VASP at 420 eV (PAW, Γ point, dipole correction) then relaxed it for up to 12 steps, towards 0.12 eV/Å. Atoms tagged 0 stayed where the potentials put them, and those tagged 2 moved as one body. A threshold shift is the vacuum step of a blank, which is the same stack with a layer of HfO₂, less this stack's. The learned potential is poor for open 4f shells, so it melted Y in place of Gd, and only the DFT relaxation tells the two apart. There Gd is trivalent, with its 4f electrons held in the core, so their levels are left out of the gap. The learned potential is poor for open 4f shells, so it melted Y in place of Ho, and only the DFT relaxation tells the two apart. There Ho is trivalent, with its 4f electrons held in the core, so their levels are left out of the gap. Our DFT code has no PAW file of Eu, Gd or Yb with 4f in the core, so VASP calculated these cells. The undoped ones are our DFT code's.", "check_against_measurements": "This method missed its check: for six elements, differences between mean shifts were 0.32 V off, where 0.25 was allowed and predicting no change gives 0.44. That supports a large change's direction, and not its size. The other quantities are unchecked. Measured with Gd alone, in other stacks: about −0.35 V from a cap of unknown dose, though +0.11 V without the gate's silicon overlayer (Caraveo-Frescas et al., Applied Physics Letters, 2012). No measured shift was compared for Ho.", "limits": "There is no silicon channel, gate metal or fixed charge, and the layer was put at the interface by hand. The potentials have no explicit long-range electrostatics. PET-MAD's energies favour large dipoles more than r²SCAN's do, so it probably exaggerates differences between layers. The slab's free faces can set its gap. The melt's height is fixed by an assumed volume for each oxide, which the added thickness mostly repeats.", "note": "This is one small glass. Its step scatters from glass to glass by 0.6 to 1.2 V, depending on the layer, so only the mean of many is a prediction. A state's shares are of its weight inside VASP's PAW spheres, and another division would give other shares.", "caution": "Some of these results are doubtful; see the notes after them.", "zero_of_the_shifts": "The blank only adds HfO₂ to HfO₂, which should shift nothing, yet its vacuum step lies 0.26 ± 0.05 V from that of the stack with no layer, for an unknown cause. So the zero of these shifts is unsure by about that much, and those from the blank were mostly more negative than the measured ones.", "threshold_shift_of_all_cells_V": {"mean": -0.358, "standard_error": 0.07, "cells": 127, "mean_from_the_stack_with_no_layer": -0.099}, "r2SCAN": {"vacuum_step_hafnia_less_silica_eV": -1.77, "slab_gap_eV": 4.024, "highest_filled_state_shares": {"O": 0.92, "Si": 0.01, "Hf": 0.0, "Ho": 0.04, "Gd": 0.02}, "lowest_empty_state_shares": {"O": 0.17, "Si": 0.0, "Hf": 0.72, "Ho": 0.04, "Gd": 0.07}, "threshold_shift_V": 0.356, "largest_force_left_eV_per_angstrom": 0.594, "dopants": {"Gd": {"effective_coordination_number": 5.23, "oxygen_bond_angstrom": 2.298, "share_of_its_oxygens_on_Si": 0.56, "share_of_its_oxygens_on_Hf": 0.5}, "Ho": {"effective_coordination_number": 5.2, "oxygen_bond_angstrom": 2.25, "share_of_its_oxygens_on_Si": 0.65, "share_of_its_oxygens_on_Hf": 0.5}}, "Si_O_Si_bridges": 39, "oxygens_on_one_Si": 18, "O_O_bonds": 0}, "structure_from_the_learned_potentials": {"cell_angstrom": [10.5, 10.5, 29.0], "elements": "O O O O O Si Si O Si Si Si O Si Si O O O Si O Si Si O O Si Si Si O O O O O Si O O O O O O O O Si O O O Si O O O O O O O O Si O O O Si Si O Si Si Si O Si O Si O O O O O Hf O O O Hf O Hf O O O O O O O Hf O O O Hf Hf O O O O Hf O O O O O O Hf Hf O Hf O Hf O O Hf O O Hf Hf O O Hf O Hf O Hf O Hf O Hf O O Hf O Hf O O Hf O O O O O O O Hf Hf O Ho O O Gd O Gd O Gd Ho O O O O Gd O Ho Ho O O", "tags": "10101100000011110010110100110001001100111010000101011100101101001011011021122222121211221221222121211111111222211122211221121112221212122121121111111111111111111111", "positions_angstrom": [[9.516, 7.336, 10.175], [6.463, 9.793, 5.136], [8.385, 5.845, 12.131], [7.145, 3.904, 5.517], [5.258, 1.405, 10.822], [9.223, 0.834, 8.824], [5.062, 9.721, 5.974], [4.737, 3.018, 6.06], [2.286, 0.317, 6.054], [1.471, 7.931, 7.323], [6.609, 5.971, 8.409], [3.157, 4.156, 7.79], [1.904, 1.724, 13.463], [9.571, 5.978, 11.049], [1.105, 8.266, 8.91], [2.344, 5.517, 9.919], [5.326, 6.929, 8.035], [5.747, 4.28, 6.252], [7.306, 10.475, 12.24], [3.699, 2.698, 7.25], [10.477, 8.651, 10.021], [3.2, 0.766, 13.47], [3.79, 0.089, 5.418], [2.234, 6.251, 11.339], [8.681, 3.822, 6.085], [6.807, 9.943, 8.403], [9.595, 9.964, 9.602], [0.754, 1.027, 12.597], [4.597, 8.189, 5.864], [6.177, 4.528, 7.803], [0.676, 4.201, 8.429], [3.869, 1.658, 9.905], [8.748, 3.639, 7.705], [8.982, 10.395, 5.197], [2.778, 2.952, 10.088], [6.702, 5.889, 10.06], [1.889, 9.407, 6.765], [8.011, 6.479, 7.688], [9.728, 2.16, 9.62], [7.616, 0.863, 8.661], [2.207, 4.152, 9.1], [4.516, 2.015, 8.469], [8.868, 8.62, 14.606], [9.978, 0.842, 7.413], [9.97, 1.032, 5.797], [5.452, 10.163, 7.513], [8.366, 7.775, 5.374], [10.05, 3.618, 14.373], [2.732, 6.909, 7.07], [0.365, 9.077, 11.547], [0.962, 0.732, 5.19], [2.971, 5.609, 15.227], [2.967, 0.363, 10.082], [10.37, 2.204, 15.152], [9.45, 2.54, 5.438], [2.49, 1.681, 6.927], [2.924, 5.556, 12.605], [7.912, 9.303, 5.715], [5.993, 10.471, 11.222], [6.387, 9.53, 9.903], [9.066, 6.73, 6.429], [6.739, 5.852, 11.752], [4.341, 6.862, 6.725], [4.889, 5.607, 5.82], [9.791, 7.882, 15.752], [9.337, 5.275, 5.747], [9.752, 3.655, 8.965], [2.661, 7.739, 11.223], [0.046, 7.358, 6.759], [0.557, 5.959, 11.836], [9.368, 4.676, 10.134], [7.828, 9.237, 7.349], [9.58, 9.448, 22.324], [0.842, 7.554, 15.24], [8.952, 4.271, 18.163], [0.192, 0.698, 22.044], [6.911, 7.698, 23.415], [5.76, 2.448, 23.854], [4.32, 2.446, 22.335], [2.952, 9.44, 23.797], [9.283, 0.852, 18.2], [0.507, 5.949, 23.86], [9.37, 5.794, 20.164], [5.76, 5.952, 23.854], [9.312, 2.486, 20.193], [0.865, 7.59, 18.735], [6.912, 4.199, 23.42], [2.95, 5.943, 23.808], [1.754, 9.588, 19.972], [0.193, 4.196, 22.048], [9.577, 2.448, 22.327], [2.767, 7.795, 19.654], [2.914, 0.697, 21.849], [5.44, 4.196, 22.038], [2.951, 2.439, 23.813], [9.345, 9.699, 20.157], [9.578, 5.948, 22.323], [4.09, 2.414, 20.26], [0.508, 2.446, 23.864], [5.895, 7.637, 17.38], [7.283, 2.244, 16.452], [4.277, 1.048, 17.911], [3.799, 8.437, 14.488], [5.478, 2.712, 17.292], [10.248, 5.924, 18.45], [1.307, 0.808, 18.16], [0.153, 9.66, 18.697], [5.441, 7.694, 22.029], [4.323, 5.944, 22.334], [2.917, 7.684, 21.848], [8.199, 2.452, 23.792], [7.955, 0.828, 19.729], [1.141, 4.534, 18.65], [3.729, 5.962, 20.153], [1.66, 7.694, 23.434], [1.658, 4.193, 23.44], [8.168, 4.198, 21.835], [6.234, 7.194, 12.469], [5.208, 5.891, 18.091], [8.167, 0.702, 21.835], [6.908, 0.699, 23.418], [6.822, 2.535, 19.253], [2.912, 0.797, 19.573], [8.199, 9.449, 23.785], [2.932, 4.036, 19.76], [6.871, 10.27, 18.432], [5.168, 9.395, 17.792], [2.915, 4.186, 21.856], [0.509, 9.446, 23.861], [4.324, 9.445, 22.326], [1.651, 2.425, 19.92], [1.66, 0.694, 23.436], [9.348, 0.997, 14.77], [0.196, 7.699, 22.04], [7.788, 4.239, 19.831], [5.76, 9.448, 23.848], [8.2, 5.952, 23.787], [4.546, 2.605, 15.533], [8.17, 7.696, 21.832], [4.234, 9.287, 19.744], [6.445, 5.593, 19.565], [5.438, 0.698, 22.033], [0.109, 2.509, 18.598], [2.805, 7.533, 15.884], [1.405, 1.618, 15.071], [2.622, 9.742, 11.806], [10.198, 2.782, 16.64], [3.216, 9.316, 16.951], [4.301, 4.281, 13.838], [9.736, 8.983, 16.973], [1.185, 5.144, 13.935], [4.135, 4.068, 18.159], [3.652, 0.542, 15.611], [9.44, 10.222, 12.84], [4.881, 9.67, 12.083], [5.972, 4.628, 12.502], [9.397, 6.396, 16.457], [3.374, 6.937, 17.853], [5.828, 8.746, 13.737], [6.243, 4.691, 16.786], [7.996, 0.154, 16.39], [8.301, 4.148, 16.099], [2.306, 3.275, 13.344], [5.805, 10.112, 15.853]]}, "structure_after_r2SCAN": {"cell_angstrom": [10.5, 10.5, 29.0], "elements": "O O O O O Si Si O Si Si Si O Si Si O O O Si O Si Si O O Si Si Si O O O O O Si O O O O O O O O Si O O O Si O O O O O O O O Si O O O Si Si O Si Si Si O Si O Si O O O O O Hf O O O Hf O Hf O O O O O O O Hf O O O Hf Hf O O O O Hf O O O O O O Hf Hf O Hf O Hf O O Hf O O Hf Hf O O Hf O Hf O Hf O Hf O Hf O O Hf O Hf O O Hf O O O O O O O Hf Hf O Ho O O Gd O Gd O Gd Ho O O O O Gd O Ho Ho O O", "tags": "10101100000011110010110100110001001100111010000101011100101101001011011021122222121211221221222121211111111222211122211221121112221212122121121111111111111111111111", "positions_angstrom": [[9.442, 7.481, 10.135], [6.463, 9.793, 5.136], [8.396, 6.025, 12.089], [7.145, 3.904, 5.517], [5.166, 1.357, 10.775], [9.199, 0.903, 8.811], [5.062, 9.721, 5.974], [4.737, 3.018, 6.06], [2.286, 0.317, 6.054], [1.471, 7.931, 7.323], [6.609, 5.971, 8.409], [3.157, 4.156, 7.79], [1.655, 2.073, 12.858], [9.551, 6.102, 10.965], [1.031, 8.329, 8.864], [2.413, 5.412, 9.928], [5.326, 6.929, 8.035], [5.747, 4.28, 6.252], [7.221, 10.588, 12.154], [3.699, 2.698, 7.25], [10.472, 8.741, 10.003], [2.916, 1.082, 12.824], [3.79, 0.089, 5.418], [2.246, 6.368, 11.181], [8.681, 3.822, 6.085], [6.807, 9.943, 8.403], [9.56, 10.088, 9.712], [0.351, 1.493, 12.148], [4.597, 8.189, 5.864], [6.177, 4.528, 7.803], [0.676, 4.201, 8.429], [3.799, 1.568, 9.842], [8.748, 3.639, 7.705], [8.982, 10.395, 5.197], [2.676, 2.827, 10.032], [6.695, 5.915, 10.062], [1.889, 9.407, 6.765], [8.011, 6.479, 7.688], [9.68, 2.225, 9.613], [7.593, 0.883, 8.644], [2.193, 4.09, 9.084], [4.516, 2.015, 8.469], [8.518, 8.774, 14.084], [9.978, 0.842, 7.413], [9.97, 1.032, 5.797], [5.452, 10.163, 7.513], [8.366, 7.775, 5.374], [9.802, 3.853, 13.816], [2.732, 6.909, 7.07], [0.43, 9.138, 11.518], [0.962, 0.732, 5.19], [2.997, 5.974, 15.125], [2.946, 0.236, 9.904], [10.135, 2.433, 14.57], [9.45, 2.54, 5.438], [2.49, 1.681, 6.927], [2.904, 5.907, 12.568], [7.912, 9.303, 5.715], [5.947, 10.467, 11.15], [6.419, 9.49, 9.886], [9.066, 6.73, 6.429], [6.771, 5.806, 11.733], [4.341, 6.862, 6.725], [4.889, 5.607, 5.82], [9.46, 8.102, 15.226], [9.337, 5.275, 5.747], [9.735, 3.709, 8.964], [2.733, 7.786, 10.824], [0.046, 7.358, 6.759], [0.564, 6.112, 11.671], [9.334, 4.787, 10.078], [7.828, 9.237, 7.349], [9.028, 9.765, 21.673], [0.552, 7.771, 14.816], [8.528, 4.523, 17.485], [-0.359, 1.015, 21.394], [6.36, 8.014, 22.764], [5.208, 2.765, 23.203], [3.769, 2.763, 21.684], [2.4, 9.756, 23.146], [8.863, 1.146, 17.594], [-0.044, 6.265, 23.209], [8.832, 6.082, 19.508], [5.209, 6.268, 23.203], [8.82, 2.81, 19.556], [0.431, 7.851, 18.16], [6.36, 4.515, 22.769], [2.399, 6.26, 23.157], [1.308, 9.892, 19.371], [-0.358, 4.513, 21.397], [9.025, 2.765, 21.676], [2.324, 8.093, 19.086], [2.363, 1.013, 21.198], [4.889, 4.513, 21.388], [2.4, 2.755, 23.162], [8.879, 10.013, 19.537], [9.027, 6.265, 21.672], [3.622, 2.727, 19.615], [-0.044, 2.762, 23.213], [5.202, 7.968, 16.18], [6.936, 2.532, 15.878], [3.947, 1.262, 17.361], [3.354, 8.893, 14.016], [5.108, 2.895, 16.752], [9.806, 6.195, 17.837], [0.868, 1.093, 17.569], [-0.27, 9.944, 18.117], [4.89, 8.011, 21.378], [3.771, 6.261, 21.683], [2.366, 8.001, 21.198], [7.647, 2.769, 23.141], [7.514, 1.12, 19.106], [0.72, 4.842, 18.013], [3.16, 6.241, 19.621], [1.108, 8.01, 22.783], [1.107, 4.51, 22.789], [7.616, 4.515, 21.184], [6.023, 6.945, 12.606], [4.712, 6.097, 16.945], [7.616, 1.019, 21.184], [6.357, 1.016, 22.767], [6.381, 2.82, 18.601], [2.448, 1.094, 18.953], [7.647, 9.766, 23.134], [2.515, 4.368, 19.097], [6.489, 10.433, 17.887], [4.752, 9.68, 17.219], [2.364, 4.503, 21.205], [-0.043, 9.763, 23.21], [3.773, 9.761, 21.675], [1.219, 2.75, 19.273], [1.109, 1.011, 22.785], [9.122, 1.193, 14.313], [-0.356, 8.015, 21.389], [7.318, 4.577, 19.113], [5.209, 9.765, 23.197], [7.648, 6.269, 23.136], [4.187, 2.786, 15.024], [7.618, 8.013, 21.182], [3.798, 9.6, 19.186], [6.015, 5.848, 18.393], [4.887, 1.015, 21.382], [-0.337, 2.813, 17.995], [2.496, 7.927, 15.453], [1.189, 1.9, 14.524], [2.687, 9.651, 11.685], [9.904, 3.046, 16.047], [2.77, 9.654, 16.495], [4.384, 4.546, 13.607], [9.341, 9.226, 16.421], [1.108, 5.329, 13.783], [3.792, 4.333, 17.5], [3.292, 0.777, 14.966], [9.338, 10.44, 12.429], [4.878, 9.572, 11.957], [6.235, 4.451, 12.436], [9.046, 6.618, 15.878], [3.063, 7.303, 17.383], [5.72, 8.725, 13.723], [5.763, 4.915, 15.674], [7.649, 0.478, 15.803], [7.976, 4.345, 15.328], [2.126, 3.608, 12.908], [5.476, 10.466, 15.405]]}, "notes_on_the_results": {"known_limit": "Where our DFT code holds a lanthanide's 4f shell in the core, it uses pslibrary's PAW files with an added f projector. That projector was set by agreement with VASP, so a repeat in VASP isn't wholly independent. "}, "run_times": ["melt and quench of 2 cells with the learned potential PET-MAD, 64 runs (164 atoms): 2,110 to 5,670 s each on 4 vCPUs (AMD EPYC, Intel Xeon).", "r²SCAN relaxation in VASP, 128 runs (164 atoms): 1,532 to 10,243 s each on 16 vCPUs (AMD EPYC, Intel Xeon).", "HSE06 single point in VASP, 4 runs (164 atoms): 1,679 to 2,540 s each on 16 vCPUs (AMD EPYC, Intel Xeon)."]}